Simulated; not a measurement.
{"material": "amorphous SiO₂/largely crystalline HfO₂ with an oxide layer of 50% Ca and 50% Sm", "family": "dipole layers between amorphous silica and largely crystalline hafnia", "design": {"dopant": "Sm", "codopant": "Ca", "share": 50}, "added_cations_1e14_per_cm2": {"Ca": 3.63, "Sm": 3.63}, "method": "Learned potentials made this structure. NEP89 quenched the two films, and PET-MAD relaxed them, and then, with every mass set to 25 u, melted the middle of the stack at 5000 K, held it at 3200 K for 4.5 ps, cooled it to 1400 K in 9 ps and then to 100 K, and relaxed it. r²SCAN in our DFT code at 500 eV (PAW, Γ point, dipole correction) then relaxed it for up to 12 steps, towards 0.12 eV/Å. Atoms tagged 0 stayed where the potentials put them, and those tagged 2 moved as one body. The undoped stacks' and crystalline oxides' values were calculated beforehand in our DFT code, with the same PAW files. A threshold shift is the vacuum step of a blank, which is the same stack with a layer of HfO₂, less this stack's. The learned potential is poor for open 4f shells, so it melted Y in place of Sm, and only the DFT relaxation tells the two apart. There Sm is trivalent, with its 4f electrons held in the core, so their levels are left out of the gap.", "check_against_measurements": "This method missed its check: for six elements, differences between mean shifts were 0.32 V off, where 0.25 was allowed and predicting no change gives 0.44. That supports a large change's direction, and not its size. The other quantities are unchecked. No measured shift was compared for Ca. No measured shift was compared for Sm.", "limits": "There is no silicon channel, gate metal or fixed charge, and the layer was put at the interface by hand. The potentials have no explicit long-range electrostatics. PET-MAD's energies favour large dipoles more than r²SCAN's do, so it probably exaggerates differences between layers. The slab's free faces can set its gap. The melt's height is fixed by an assumed volume for each oxide, which the added thickness mostly repeats.", "note": "This is one small glass. Its step scatters from glass to glass by 0.6 to 1.2 V, depending on the layer, so only the mean of many is a prediction. A state's shares are as our DFT code divides it among the atoms, and another division would give other shares.", "caution": "Some of these results are doubtful; see the notes after them.", "zero_of_the_shifts": "The blank only adds HfO₂ to HfO₂, which should shift nothing, yet its vacuum step lies 0.26 ± 0.05 V from that of the stack with no layer, for an unknown cause. So the zero of these shifts is unsure by about that much, and those from the blank were mostly more negative than the measured ones.", "threshold_shift_of_all_cells_V": {"mean": -0.645, "standard_error": 0.078, "cells": 128, "mean_from_the_stack_with_no_layer": -0.38}, "r2SCAN": {"vacuum_step_hafnia_less_silica_eV": -1.625, "slab_gap_eV": 4.293, "highest_filled_state_shares": {"Si": 0.01, "O": 0.94, "Hf": 0.04, "Sm": 0.01, "Ca": 0.0}, "lowest_empty_state_shares": {"Si": 0.0, "O": 0.4, "Hf": 0.6, "Sm": 0.0, "Ca": 0.0}, "threshold_shift_V": 0.024, "largest_force_left_eV_per_angstrom": 0.095, "dopants": {"Ca": {"effective_coordination_number": 4.9, "oxygen_bond_angstrom": 2.355, "share_of_its_oxygens_on_Si": 0.68, "share_of_its_oxygens_on_Hf": 0.58}, "Sm": {"effective_coordination_number": 5.05, "oxygen_bond_angstrom": 2.328, "share_of_its_oxygens_on_Si": 0.56, "share_of_its_oxygens_on_Hf": 0.61}}, "Si_O_Si_bridges": 38, "oxygens_on_one_Si": 20, "O_O_bonds": 0}, "structure_from_the_learned_potentials": {"cell_angstrom": [10.5, 10.5, 29.0], "elements": "Si Si Si Si O Si O O O O O O O O Si O Si O O O O Si Si O Si O Si Si O Si O Si O O Si O O Si Si O Si O O O Si O Si O O O O O O O O Si O O O Si O O O O O O Si O O O Si O O O O Hf Hf Hf O O Hf O Hf O Hf O O Hf O O Hf Hf O O Hf Hf O O Hf Hf O O O O Hf O O Hf O Hf O O Hf O O O O O O O Hf O O O O Hf Hf O O O O O Hf Hf O O O O O O O O Hf Hf Sm O O Sm O O O O O Sm Ca O O Ca Ca O Ca Sm", "tags": "101101010100101010011001100100000010100100011100110111110010110101011110122222222111122111122121111111221112212121212212111211212211122212122222111111111111111111", "positions_angstrom": [[7.003, 9.028, 14.365], [0.029, 0.477, 6.304], [2.991, 6.265, 13.42], [2.853, 1.466, 10.087], [0.359, 4.674, 5.665], [1.447, 1.915, 12.746], [9.82, 3.483, 7.687], [10.47, 1.524, 13.207], [0.684, 6.24, 7.874], [0.54, 6.468, 16.914], [0.181, 1.954, 5.652], [3.672, 9.9, 7.956], [0.086, 7.331, 10.176], [10.15, 7.222, 5.676], [4.808, 3.658, 9.602], [7.643, 7.976, 5.754], [10.399, 5.999, 9.283], [6.54, 6.491, 7.552], [8.519, 3.264, 5.384], [4.31, 5.222, 13.542], [0.583, 9.061, 12.028], [5.299, 6.483, 8.564], [2.772, 0.63, 7.355], [7.221, 4.608, 11.926], [7.381, 3.196, 11.14], [7.267, 3.893, 7.606], [9.726, 9.904, 8.825], [4.911, 5.018, 15.1], [4.418, 3.445, 8.055], [9.18, 8.419, 6.18], [9.658, 9.838, 5.505], [4.358, 3.107, 6.485], [4.987, 6.878, 5.473], [2.139, 1.494, 8.583], [0.862, 4.934, 11.901], [1.559, 10.446, 6.512], [8.354, 9.375, 13.536], [0.732, 6.16, 6.244], [6.57, 6.749, 5.964], [5.043, 7.996, 9.324], [3.713, 6.039, 6.136], [9.44, 8.628, 7.799], [3.912, 6.239, 7.74], [2.143, 5.974, 12.079], [3.826, 9.188, 9.431], [6.697, 7.422, 14.124], [8.556, 4.02, 8.561], [9.779, 0.637, 7.749], [3.539, 7.77, 13.394], [10.127, 5.473, 12.759], [2.232, 6.563, 5.743], [1.765, 1.299, 11.269], [5.231, 5.304, 9.744], [7.848, 2.11, 12.22], [8.497, 3.217, 9.94], [1.046, 8.61, 10.552], [7.074, 5.351, 5.313], [8.817, 5.601, 8.884], [1.471, 3.561, 12.604], [9.993, 3.36, 6.076], [0.551, 4.844, 10.282], [3.891, 0.155, 10.262], [3.708, 4.437, 5.788], [0.725, 9.736, 9.424], [3.584, 1.677, 6.396], [8.608, 5.506, 17.364], [7.146, 3.866, 5.982], [3.536, 2.945, 10.342], [2.643, 8.356, 10.195], [8.729, 10.129, 10.039], [9.884, 5.588, 16.283], [5.812, 2.971, 5.751], [4.227, 5.284, 19.973], [0.71, 6.561, 23.634], [7.714, 6.56, 23.627], [4.213, 10.442, 22.156], [5.962, 2.606, 23.257], [7.713, 10.444, 22.158], [5.962, 4.077, 21.864], [9.465, 6.605, 21.671], [9.462, 2.606, 23.263], [7.926, 3.022, 16.332], [9.693, 2.324, 16.67], [6.858, 7.629, 18.159], [4.081, 9.358, 18.273], [5.964, 6.604, 21.671], [9.463, 4.077, 21.873], [4.16, 3.968, 18.179], [0.895, 5.596, 20.018], [7.456, 8.836, 15.99], [7.5, 3.867, 18.173], [7.713, 5.192, 22.154], [7.709, 3.754, 23.684], [3.898, 8.791, 16.372], [0.713, 5.194, 22.159], [6.978, 6.657, 16.083], [4.119, 0.151, 20.029], [5.853, 10.383, 18.103], [2.527, 7.14, 16.351], [2.526, 1.502, 19.463], [1.426, 8.687, 15.453], [2.452, 2.889, 17.902], [2.459, 1.357, 21.674], [2.462, 9.33, 21.873], [9.251, 1.416, 19.628], [2.116, 8.138, 18.285], [5.95, 5.231, 17.875], [0.711, 10.444, 22.16], [5.964, 1.354, 21.674], [5.932, 6.467, 19.535], [2.459, 6.608, 21.676], [9.664, 3.069, 18.49], [4.213, 5.192, 22.155], [8.96, 6.3, 15.128], [4.214, 6.559, 23.63], [4.133, 3.85, 15.916], [9.462, 9.328, 21.868], [4.213, 3.751, 23.682], [0.816, 1.308, 16.157], [5.963, 9.326, 21.867], [5.841, 1.414, 19.526], [9.523, 8.627, 18.298], [4.381, 7.832, 19.548], [0.712, 1.311, 23.634], [5.677, 9.902, 14.168], [7.774, 9.448, 17.965], [2.462, 2.606, 23.26], [7.544, 2.57, 19.773], [7.711, 9.002, 23.684], [0.709, 9.004, 23.685], [5.799, 2.71, 17.953], [2.142, 5.896, 14.756], [2.54, 6.567, 19.526], [2.461, 7.856, 23.261], [4.213, 9.001, 23.684], [0.713, 3.754, 23.687], [2.629, 0.213, 17.959], [7.713, 1.311, 23.633], [7.616, 5.366, 19.959], [4.212, 1.309, 23.629], [2.463, 4.078, 21.871], [9.462, 1.357, 21.677], [5.963, 7.854, 23.257], [9.462, 7.855, 23.257], [2.106, 2.998, 15.581], [6.029, 2.876, 10.275], [0.653, 0.654, 19.859], [9.117, 0.287, 12.052], [7.738, 0.0, 19.932], [10.473, 4.09, 15.808], [2.572, 1.493, 13.882], [6.525, 4.914, 14.984], [2.995, 5.668, 17.777], [3.526, 9.697, 14.382], [5.938, 6.306, 12.264], [4.763, 6.451, 15.864], [9.087, 0.603, 17.661], [8.486, 4.154, 13.769], [10.288, 7.691, 13.682], [4.176, 2.659, 19.806], [9.551, 6.584, 19.275], [0.705, 9.755, 17.275]]}, "structure_after_r2SCAN": {"cell_angstrom": [10.5, 10.5, 29.0], "elements": "Si Si Si Si O Si O O O O O O O O Si O Si O O O O Si Si O Si O Si Si O Si O Si O O Si O O Si Si O Si O O O Si O Si O O O O O O O O Si O O O Si O O O O O O Si O O O Si O O O O Hf Hf Hf O O Hf O Hf O Hf O O Hf O O Hf Hf O O Hf Hf O O Hf Hf O O O O Hf O O Hf O Hf O O Hf O O O O O O O Hf O O O O Hf Hf O O O O O Hf Hf O O O O O O O O Hf Hf Sm O O Sm O O O O O Sm Ca O O Ca Ca O Ca Sm", "tags": "101101010100101010011001100100000010100100011100110111110010110101011110122222222111122111122121111111221112212121212212111211212211122212122222111111111111111111", "positions_angstrom": [[7.094, 9.007, 14.148], [0.029, 0.477, 6.304], [3.152, 6.189, 13.119], [2.813, 1.454, 10.078], [0.359, 4.674, 5.665], [1.454, 1.946, 12.644], [9.82, 3.483, 7.687], [10.489, 1.702, 13.248], [0.684, 6.24, 7.874], [0.634, 6.493, 16.586], [0.181, 1.954, 5.652], [3.672, 9.9, 7.956], [0.092, 7.306, 10.183], [10.15, 7.222, 5.676], [4.778, 3.655, 9.604], [7.643, 7.976, 5.754], [10.399, 5.986, 9.266], [6.54, 6.491, 7.552], [8.519, 3.264, 5.384], [4.445, 5.118, 13.252], [0.777, 9.057, 11.998], [5.299, 6.483, 8.564], [2.772, 0.63, 7.355], [7.272, 4.739, 11.768], [7.359, 3.278, 11.103], [7.267, 3.893, 7.606], [9.726, 9.904, 8.825], [5.03, 4.966, 14.816], [4.418, 3.445, 8.055], [9.18, 8.419, 6.18], [9.658, 9.838, 5.505], [4.358, 3.107, 6.485], [4.987, 6.878, 5.473], [2.139, 1.494, 8.583], [0.948, 4.917, 11.772], [1.559, 10.446, 6.512], [8.5, 9.359, 13.42], [0.732, 6.16, 6.244], [6.57, 6.749, 5.964], [5.07, 8.0, 9.328], [3.713, 6.039, 6.136], [9.44, 8.628, 7.799], [3.912, 6.239, 7.74], [2.262, 5.912, 11.808], [3.832, 9.175, 9.412], [6.78, 7.421, 13.884], [8.556, 4.02, 8.561], [9.779, 0.637, 7.749], [3.8, 7.652, 13.006], [10.247, 5.482, 12.646], [2.232, 6.563, 5.743], [1.614, 1.316, 11.158], [5.203, 5.305, 9.736], [7.805, 2.243, 12.245], [8.487, 3.176, 9.915], [1.088, 8.574, 10.505], [7.074, 5.351, 5.313], [8.817, 5.601, 8.884], [1.582, 3.578, 12.516], [9.993, 3.36, 6.076], [0.557, 4.781, 10.181], [3.82, 0.121, 10.298], [3.708, 4.437, 5.788], [0.719, 9.72, 9.414], [3.584, 1.677, 6.396], [8.704, 5.492, 17.135], [7.146, 3.866, 5.982], [3.516, 2.916, 10.347], [2.653, 8.288, 10.083], [8.684, 10.096, 9.995], [9.947, 5.6, 16.035], [5.812, 2.971, 5.751], [4.3, 5.213, 19.662], [0.787, 6.492, 23.318], [7.79, 6.492, 23.311], [4.29, 10.373, 21.841], [6.039, 2.538, 22.941], [7.79, 10.375, 21.842], [6.039, 4.008, 21.549], [9.542, 6.536, 21.356], [9.539, 2.537, 22.948], [7.976, 3.024, 16.028], [9.731, 2.249, 16.303], [6.938, 7.591, 17.91], [4.186, 9.303, 17.98], [6.041, 6.536, 21.356], [9.54, 4.008, 21.557], [4.263, 3.907, 17.894], [0.974, 5.534, 19.706], [7.486, 8.814, 15.768], [7.598, 3.819, 17.88], [7.79, 5.123, 21.838], [7.786, 3.685, 23.369], [4.028, 8.745, 16.075], [0.79, 5.125, 21.844], [7.046, 6.643, 15.852], [4.205, 0.085, 19.732], [5.938, 10.352, 17.82], [2.686, 7.093, 16.051], [2.613, 1.449, 19.148], [1.593, 8.61, 15.095], [2.542, 2.87, 17.643], [2.536, 1.288, 21.359], [2.538, 9.261, 21.557], [9.34, 1.36, 19.297], [2.244, 8.083, 17.98], [6.04, 5.201, 17.571], [0.788, 10.375, 21.844], [6.041, 1.285, 21.358], [6.005, 6.405, 19.237], [2.536, 6.539, 21.36], [9.741, 2.985, 18.133], [4.29, 5.124, 21.84], [8.998, 6.332, 14.915], [4.291, 6.49, 23.314], [4.295, 3.79, 15.65], [9.538, 9.26, 21.552], [4.29, 3.683, 23.367], [0.921, 1.298, 15.933], [6.04, 9.257, 21.552], [5.928, 1.367, 19.228], [9.573, 8.589, 18.102], [4.461, 7.758, 19.249], [0.789, 1.242, 23.319], [5.818, 9.915, 13.849], [7.84, 9.41, 17.721], [2.539, 2.537, 22.944], [7.645, 2.508, 19.474], [7.788, 8.934, 23.369], [0.786, 8.935, 23.37], [5.9, 2.666, 17.672], [2.302, 5.834, 14.461], [2.623, 6.498, 19.205], [2.538, 7.787, 22.945], [4.29, 8.932, 23.368], [0.79, 3.685, 23.371], [2.766, 0.177, 17.653], [7.79, 1.242, 23.318], [7.689, 5.299, 19.666], [4.289, 1.241, 23.313], [2.54, 4.01, 21.555], [9.539, 1.288, 21.362], [6.04, 7.786, 22.941], [9.538, 7.786, 22.942], [2.162, 3.126, 15.283], [6.006, 2.89, 10.276], [0.737, 0.584, 19.524], [9.124, 0.42, 11.985], [7.821, -0.053, 19.641], [10.478, 4.104, 15.539], [2.642, 1.463, 13.65], [6.636, 4.916, 14.757], [3.066, 5.594, 17.462], [3.581, 9.689, 14.006], [5.974, 6.468, 12.009], [4.817, 6.401, 15.566], [9.112, 0.552, 17.322], [8.535, 4.199, 13.62], [10.371, 7.668, 13.526], [4.272, 2.595, 19.516], [9.612, 6.547, 19.025], [0.784, 9.693, 16.974]]}, "notes_on_the_results": {"known_limit": "Where our DFT code holds a lanthanide's 4f shell in the core, it uses pslibrary's PAW files with an added f projector. That projector was set by agreement with VASP, so a repeat in VASP isn't wholly independent. "}, "run_times": ["melt and quench of 2 cells with the learned potential PET-MAD, 64 runs (162 atoms): 2,143 to 5,808 s each on 4 vCPUs (AMD EPYC, Intel Xeon).", "r²SCAN relaxation in our DFT code, 128 runs (162 atoms): 126 to 911 s each on 16 vCPUs (AMD EPYC, Intel Xeon).", "HSE06 single point in our DFT code, 4 runs (162 atoms): 661 to 1,191 s each on 16 vCPUs (AMD EPYC, Intel Xeon)."]}